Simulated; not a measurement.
{"formula": "CaIrIn2", "space_group": "Pnma", "property": "orbital make-up of the electronic states", "method": {"name": "r²SCAN, with Löwdin's projections of the states", "program": "our DFT code", "known_error": "In our tests on 61 crystals, our DFT code and VASP agreed within 0.05 eV on a centre and 1 point on a share nine times in ten, but another choice of orbitals often changes a share by 10 to 60% of itself, and typically moves a centre by 0.1 eV, or by 0.3 for an early metal's d and 0.7 for a metal's p."}, "notes": ["Our DFT code projects the states on free atoms' orbitals, made orthogonal by Löwdin's method, and our own script averages over energy, so counts and shares are approximate.", "A shell's centre is the mean energy of the middle 80% of its filled states, over all its element's atoms, and its marks are the means around their 10% and 90% points. Its count includes its share of the bonds, so a formally empty shell has one too.", "Energies are from the Fermi level, and states are counted down to −12 eV, or −17 for In 5s and In 5p. A shell may have gaps between its marks, so its centre is a mean and needn't be a level. Weight in a distant band can pull a mark far out, and the centre too.", "Densities of states are of both spins, and are converged to about 5%, except beside narrow peaks and in dips. Those at the Fermi level are averaged over about 0.1 eV, so beside a steep edge they take in its tail.", "The rest of the states lies in shells that aren't named, such as most elements' outer s, or in no orbital, as between the atoms. Most metals' empty p shells aren't projected on, so their neighbours' counts and shares take in part of that weight.", "The empty d shell of Ca is projected on for the shares, and not for the counts.", "The d shell of Ca is wide enough to take in part of the neighbours' states, so its weight at the Fermi level can be too high.", "These states are calculated without spin–orbit coupling, which would split In 5p and Ir 5d."], "values": {"filled_shells": {"Ir 5d": {"electrons_per_atom": 8.3, "centre_eV": -2.22, "lower_mark_eV": -3.8, "upper_mark_eV": -1.0}, "In 5s": {"electrons_per_atom": 1.2, "centre_eV": -5.84, "lower_mark_eV": -8.3, "upper_mark_eV": -1.9}, "In 5p": {"electrons_per_atom": 2.3, "centre_eV": -2.94, "lower_mark_eV": -6.6, "upper_mark_eV": -0.5}}, "states_at_the_fermi_level_per_eV_per_atom": 0.28, "mean_states_per_eV_per_atom_in_ranges_from_the_fermi_level": {"−1.5 to 0 eV": 0.54, "−0.3 to 0 eV": 0.46, "0 to 0.3 eV": 0.3, "0 to 1.5 eV": 0.38}, "shares_at_the_fermi_level_percent": {"In 5p": 47, "Ir 5d": 26, "Ca 3d": 15, "In 5s": 4, "the rest": 7}, "states_at_the_fermi_level_per_eV_per_atom_of_its_element": {"Ca 3d": 0.18, "Ir 5d": 0.29, "In 5s": 0.025, "In 5p": 0.27}}, "structure": {"cell": {"a": 15.968, "b": 7.838, "c": 5.734}, "sites": [["Ca", "4c", 0.102, 0.25, 0.2481], ["Ca", "4c", 0.3622, 0.25, 0.9595], ["Ir", "4c", 0.1861, 0.25, 0.7306], ["Ir", "4c", 0.4296, 0.25, 0.4806], ["In", "8d", 0.0398, 0.0543, 0.7528], ["In", "8d", 0.212, 0.55, 0.965]], "relaxed_in": "r²SCAN", "starting_structure": "a calculated one from the Materials Project"}, "ground_state": {"method": "r²SCAN", "program": "our DFT code", "energy_above_hull_meV_per_atom": 0, "magnetic_order": "none"}, "notes_on_the_results": {"notes": ["Within 1.5 eV of the Fermi level the density of states, per eV and atom and averaged over about 0.1 eV, is highest (0.67) at −0.90 eV. Within 1.5 eV of the Fermi level it is lowest (0.24) at +0.10 eV."]}, "run_times": {"this_property": ["Our DFT code, r²SCAN single point with density of states, 2 runs (32 atoms, 90 k-points, 540-point k-mesh for the density of states): 3.4 to 3.6 min each on 16 vCPUs (AMD EPYC).", "Of these, the runs added for the analysis of the shells (methods run: r²SCAN) used 58 vCPU-minutes.", "Of these, the runs added for the analysis of the Fermi level (methods run: r²SCAN) used 54 vCPU-minutes.", "A calculation may also rest on runs that weren't added for it."]}}